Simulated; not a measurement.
{"formula": "NiZnSb", "space_group": "F-43m", "property": "dilute substitutional solute", "of": {"solute": "Mn"}, "method": {"name": "r²SCAN supercell, relaxed in a fixed cell and corrected for its strain", "program": "dft", "known_error": "In pure non-magnetic metals, plain r²SCAN missed 22 measured heats of solution by 0.13 eV on average and up to 0.5, 32 changes of volume by 0.6 Å³ and up to 3.8, with transition metals' the worst, and 18 bindings with a vacancy by 0.07 eV and up to 0.2, and all three heats at saturation were 0.3 to 0.7 eV too high; no compound was checked."}, "notes": ["One atom of Mn took the place of one of Zn or Ni or Sb in a supercell of 48 atoms that repeats every 10.2 Å, and the atoms were relaxed in the fixed cell. Each of three unlike sites was calculated.", "The values leave out spin–orbit coupling."], "structure": {"cell": {"a": 5.882}, "sites": [["Ni", "4a", 0, 0, 0], ["Zn", "4c", 0.25, 0.25, 0.25], ["Sb", "4d", 0.75, 0.75, 0.75]], "relaxed_in": "r²SCAN", "starting_structure": "a calculated one from the Materials Project"}, "values": {"replaces": "Zn", "heat_of_solution_from_its_element_eV": -0.52, "chemical_potential_of_the_replaced_atom_for_that_heat_from_its_element_eV": -0.22, "heat_of_solution_at_saturation_eV": 0.11, "change_of_volume_Å3_per_solute_atom": 0.7, "solute_moment_μB": 3.9}, "ground_state": {"method": "r²SCAN", "program": "dft", "energy_above_hull_meV_per_atom": 0, "magnetic_order": "none"}, "notes_on_the_results": {"notes": ["Its heat of solution on Zn is −0.52 eV, counted from antiferromagnetic δ-Mn (space group Im-3m, lower in r²SCAN than its usual form), so dissolving it gives off heat. That is for the growth of the host that favours the solute most, with a chemical potential, counted from the element at 0 K, of −0.22 eV for Zn, in equilibrium with solid NiSb from the Materials Project. The heat would be 0.53 eV on Ni and 0.82 eV on Sb, in the growth that favours each. So those differences needn't be site preferences. The Mn prefers the site of Zn to that of Ni by 1.28 eV where the host is grown poorest in Zn, the site of Zn to that of Ni by 0.93 eV where it is poorest in Ni, and the site of Zn to that of Ni by 1.16 eV where it is poorest in Sb. At saturation the heat on Zn is 0.11 eV, with chemical potentials, counted from the elements at 0 K, of −0.57 eV for Mn and −0.16 eV for Zn, in equilibrium with solid MnNiSb from the Materials Project. The higher the heat at saturation, the less dissolves.", "With the Mn on Zn, relaxing moves the nearest atoms: 4 Ni by 0.03 Å outwards; 6 Sb by 0.02 Å inwards. The Mn stays on the site, and as nearest neighbours has 4 Ni at 2.58 Å and 6 Sb at 2.92 Å. By the cell's stress and the host's bulk modulus, each atom of Mn would swell the crystal by 0.7 Å³, or 4% of a mean atom's volume. The Mn has a moment of 3.91 μB. A real solute's may fluctuate or be screened, which this calculation can't show, and its size and heat depend on it. The cell has a net moment of 3.92 μB, along the solute's.", "On Ni the Mn would change the volume by +7.5 Å³, has a moment of 3.10 μB, and has 4 Sb at 2.58 Å and 4 Zn at 2.61 Å. On Sb it would change the volume by −4.2 Å³, has a moment of 4.05 μB, and has 4 Ni at 2.57 Å and 6 Zn at 2.83 Å.", "No site between the atoms was calculated. Each cell was relaxed again after the Mn had been pushed 0.3 Å off its place, so that no symmetry could hold it. That gained no more than 0.02 eV. A lower form may still have been missed. Zero-point motion and the entropy of vibrations are left out."]}, "run_times": {"this_property": ["Choice of a supercell: 2 s on 16 vCPUs (Intel Xeon).", "r²SCAN single point, 3 runs (3 atoms, 3,456 k-points): 9 to 10 s each on 4 vCPUs (AMD EPYC), summing to 28 s.", "r²SCAN single point, 6 runs (48 atoms, spin-polarised): from 23 s (3×3×3 k-mesh) to 97 s (6×6×6 k-mesh) on 16 vCPUs (AMD EPYC), summing to 5.5 min.", "r²SCAN relaxation in a fixed cell, 12 runs (48 atoms, 3×3×3 k-mesh): from 14 s (3 steps) to 2.5 min (spin-polarised, 4 steps) on 16 vCPUs (AMD EPYC), summing to 11 min.", "Together these used 4.5 vCPU-hours.", "Its runs, timed or not, include those on the perfect crystal, but not any shared ones behind its elements' energies and its competing phases."]}}